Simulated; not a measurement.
{"formula": "Ba2NiF6", "space_group": "Cmce", "property": "band gap", "method": {"name": "HSE06, without phonons or spin–orbit coupling", "program": "dft", "known_error": "In our tests on 44 magnetic insulators of 3d metals, HSE06 missed the measured gap, mostly an edge of absorption, by 0.7 eV on average, and was usually too wide."}, "notes": ["The least direct gap is taken within one spin.", "Excitations within a partly filled d shell can absorb light far below this gap.", "Coordinates of k are in the reciprocal axes of the conventional cell.", "The remaining notes are on the crystal's structure and ground state.", "r²SCAN+U can choose the wrong magnetic order, or give one to a crystal that really has none."], "caution": "The crystal's structure or ground state is in some doubt; see the notes after the results.", "structure": {"cell": {"a": 17.427, "b": 6.036, "c": 6.033}, "sites": [["Ba", "8d", 0.3405, 0, 0], ["Ni", "4a", 0, 0, 0], ["F", "8e", 0.25, 0.2463, 0.25], ["F", "16g", 0.0765, 0.1644, 0.8353]], "relaxed_in": "r²SCAN+U (U = 2.4 eV on Ni)", "starting_structure": "a calculated one from the Open Quantum Materials Database"}, "values": {"band_gap_eV": 4.68, "gap_type": "between opposite spins", "valence_top_at": "zone-boundary point k = (1, 0, 0)", "conduction_bottom_at": "Γ", "least_direct_gap_eV": 4.81, "least_direct_gap_at": "Γ", "sizes_of_the_largest_moments_within_atomic_spheres_μB": {"Ni": 1.72}}, "measured": ["Measured on Ba2NiF6 (tetragonal, I4/mmm): ordered moment 1.9 μB (for Ni, 4.2 K)."], "ground_state": {"method": "r²SCAN+U", "program": "dft", "energy_above_hull_meV_per_atom": 113, "band_gap_eV": 3.39, "magnetic_order": "ferromagnetic", "kind_of_order_is_decided_in_this_method": false}, "notes_on_the_results": {"notes": ["The valence top is in the majority spin, and the conduction bottom in the other.", "The remaining notes are on the crystal's structure and ground state.", "The crystal lies 113 meV per atom above another structure of this formula, one from our own calculations in space group P-3m1.", "Another structure of this formula, one from the Materials Project in space group I4/mmm, lies 107 meV per atom below the crystal.", "The magnetic order is undecided, since the lowest states are too close to rank with confidence."]}, "run_times": {"this_property": ["HSE06 single point with band energies (18 atoms, 3×3×3 k-mesh, bands at 5 k-points, spin-polarised): 30 s on 16 vCPUs (AMD EPYC)."]}}